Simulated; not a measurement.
{"series": "Zn through openings in monolayer 1T-PtSe₂", "what_changes": "the opening", "about": "These values are gathered from the members' own records, and the series may have further members that aren't given here. A pair of members is compared in the methods that have both. The methods disagree on it if two put it in opposite orders, each by more than any stated margin, and it's otherwise too close to tell if one is within that margin. Signs are counted likewise. A percentage is null where the mean size is within the margin. Agreement between methods doesn't show that they're right.", "quantities": [{"quantity": "the barrier for one neutral atom to pass through, from where it lands on the upper face (0 where it falls into the opening; a low one can hide a deep trap, as it leaves out the energy to get away), in eV", "methods_and_checks": ["Plane-wave PAW DFT in our DFT code, on a neutral, free-standing sheet. r²SCAN+rVV10 (in TaS₂ and NbS₂, rev-vdW-DF2) relaxed the minima and paths, which the learned potential PET-MAD-S 1.6 proposed, and the other functionals are single points at its structures. The barriers are unchecked, as we found no measured one for a metal's passage through a known opening. Against related measurements, mostly on supported sheets or bulk crystals, r²SCAN+rVV10 missed two of our marks. Taking a top under the free atom's energy plus 0.3 eV as passable, it gave 4 of 5 reported outcomes (3 of them inferred with DFT's help), but not the only one that was blocked, Au at bilayer silica. For K on graphene it gave a binding 46% (0.46 eV) stronger, and a height just over 7% lower, than those on graphite, against marks of 25% and 7%. It met our marks on 6 bond lengths in graphene's holes (1.2% off on average; 4 are EXAFS fits of N-doped carbon powders) and on adatoms' sites and magnetism (5 of 6 right, but not Co's site). The search can miss a lower path or minimum. A second one, with other random starts and twice the effort, moved 5 of 58 random cases' barriers by over 0.1 eV: one down by 0.4 eV (53%), and four up by 8 to 14%. Another learned potential led DFT to a barrier over 0.1 eV lower in 2 of 27 (by 4 to 5%), and to such a deeper minimum in 1 of 28 (by 7% of its binding). Cells about twice as large moved 10 barriers by 0.05 eV on average (1.5% of their mean, but 45% of the smallest), and their binding energies by up to 7%, though the cases that depend most on the k-mesh weren't among them. In 4 cases VASP, on the same structures, differed by up to 0.02 eV in the barrier (at most 8%) and up to 0.13 eV in the binding energy (29% of that one)."], "members": [{"member": "no defect", "note": "A trap lies on the path, out of which the atom has to climb about 2.1 eV in r²SCAN+rVV10, more than the barrier from above. The finer k-mesh moved r²SCAN+rVV10's binding energy from 1.17 to 0.89 eV, so it probably depends on the cell's size too.", "r²SCAN+rVV10": 1.45, "HSE06+rVV10": 1.62, "rev-vdW-DF2": 1.71, "RPBE": 1.79}, {"member": "one Pt vacancy", "note": "A trap lies on the path, out of which the atom has to climb about 2.5 eV in r²SCAN+rVV10, more than the barrier from above. On the way from below the atom meets a trap, out of which it has to climb about 2.6 eV in r²SCAN+rVV10, more than the barrier from that side. The highest hop stays outside the sheet, on one face, so the crossing itself is easier than the barrier. A negative barrier means that those single points put the top's structure under the landing's, so that they show no barrier at that structure. In r²SCAN+rVV10 the opening holds the atom 3.5 eV more tightly than the perfect sheet does, so getting away costs more than passing. The finer k-mesh moved r²SCAN+rVV10's binding energy from 3.51 to 3.80 eV, so it probably depends on the cell's size too. The finer k-mesh moved r²SCAN+rVV10's barrier from 0.16 to -0.06 eV, so it probably depends on the cell's size too.", "r²SCAN+rVV10": -0.06, "HSE06+rVV10": -0.05, "rev-vdW-DF2": 0.04, "RPBE": 0.05}, {"member": "one Se vacancy in the upper face", "note": "In r²SCAN+rVV10 the cell's moment is 2 μB at the upper landing and 0 at the top, so the barrier assumes that the spin changes freely on the way.", "r²SCAN+rVV10": 1.59, "HSE06+rVV10": 1.82, "rev-vdW-DF2": 1.44, "RPBE": 1.19}, {"member": "two Se vacancies, one in each face and as close as they can be", "note": "In r²SCAN+rVV10 the opening holds the atom 2.0 eV more tightly than the perfect sheet does, so getting away costs more than passing.", "r²SCAN+rVV10": 0.68, "HSE06+rVV10": 0.68, "rev-vdW-DF2": 0.67, "RPBE": 0.66}], "agreement": {"margin": 0.1, "all methods": {"on_each_member's_sign": {"agree": 3, "disagree": 0, "too_close_to_tell": 1}, "on_each_pair's_order": {"agree": 5, "disagree": 1}}, "HSE06+rVV10 against r²SCAN+rVV10": {"on_each_member's_sign": {"agree": 3, "disagree": 0, "too_close_to_tell": 1}, "on_each_pair's_order": {"agree": 6, "disagree": 0}, "mean_difference": 0.103, "mean_absolute_difference_as_percent_of_the_mean_size": 10.8, "mean_absolute_difference_in_changes_between_members_as_percent_of_their_mean_size": 14.9}, "rev-vdW-DF2 against r²SCAN+rVV10": {"on_each_member's_sign": {"agree": 3, "disagree": 0, "too_close_to_tell": 1}, "on_each_pair's_order": {"agree": 5, "disagree": 1}, "mean_difference": 0.05, "mean_absolute_difference_as_percent_of_the_mean_size": 13.8, "mean_absolute_difference_in_changes_between_members_as_percent_of_their_mean_size": 23.4}, "RPBE against r²SCAN+rVV10": {"on_each_member's_sign": {"agree": 3, "disagree": 0, "too_close_to_tell": 1}, "on_each_pair's_order": {"agree": 5, "disagree": 1}, "mean_difference": 0.0075, "mean_absolute_difference_as_percent_of_the_mean_size": 23.0, "mean_absolute_difference_in_changes_between_members_as_percent_of_their_mean_size": 41.1}}}, {"quantity": "the atom's binding energy in the deepest minimum that was found at the opening with the sheet's atoms in their places, from the free atom (positive where it binds), in eV", "methods_and_checks": ["Plane-wave PAW DFT in our DFT code, on a neutral, free-standing sheet. r²SCAN+rVV10 (in TaS₂ and NbS₂, rev-vdW-DF2) relaxed the minima and paths, which the learned potential PET-MAD-S 1.6 proposed, and the other functionals are single points at its structures. The barriers are unchecked, as we found no measured one for a metal's passage through a known opening. Against related measurements, mostly on supported sheets or bulk crystals, r²SCAN+rVV10 missed two of our marks. Taking a top under the free atom's energy plus 0.3 eV as passable, it gave 4 of 5 reported outcomes (3 of them inferred with DFT's help), but not the only one that was blocked, Au at bilayer silica. For K on graphene it gave a binding 46% (0.46 eV) stronger, and a height just over 7% lower, than those on graphite, against marks of 25% and 7%. It met our marks on 6 bond lengths in graphene's holes (1.2% off on average; 4 are EXAFS fits of N-doped carbon powders) and on adatoms' sites and magnetism (5 of 6 right, but not Co's site). The search can miss a lower path or minimum. A second one, with other random starts and twice the effort, moved 5 of 58 random cases' barriers by over 0.1 eV: one down by 0.4 eV (53%), and four up by 8 to 14%. Another learned potential led DFT to a barrier over 0.1 eV lower in 2 of 27 (by 4 to 5%), and to such a deeper minimum in 1 of 28 (by 7% of its binding). Cells about twice as large moved 10 barriers by 0.05 eV on average (1.5% of their mean, but 45% of the smallest), and their binding energies by up to 7%, though the cases that depend most on the k-mesh weren't among them. In 4 cases VASP, on the same structures, differed by up to 0.02 eV in the barrier (at most 8%) and up to 0.13 eV in the binding energy (29% of that one)."], "members": [{"member": "no defect", "note": "The finer k-mesh moved r²SCAN+rVV10's binding energy from 1.17 to 0.89 eV, so it probably depends on the cell's size too.", "r²SCAN+rVV10": 0.89, "HSE06+rVV10": 0.6, "rev-vdW-DF2": 0.4, "RPBE": 0.03}, {"member": "one Pt vacancy", "note": "The finer k-mesh moved r²SCAN+rVV10's binding energy from 3.51 to 3.80 eV, so it probably depends on the cell's size too. The finer k-mesh moved r²SCAN+rVV10's barrier from 0.16 to -0.06 eV, so it probably depends on the cell's size too.", "r²SCAN+rVV10": 3.8, "HSE06+rVV10": 3.68, "rev-vdW-DF2": 2.68, "RPBE": 2.18}, {"member": "one Se vacancy in the upper face", "r²SCAN+rVV10": 1.98, "HSE06+rVV10": 2.01, "rev-vdW-DF2": 1.25, "RPBE": 0.64}, {"member": "two Se vacancies, one in each face and as close as they can be", "r²SCAN+rVV10": 2.27, "HSE06+rVV10": 2.21, "rev-vdW-DF2": 1.58, "RPBE": 0.96}], "agreement": {"margin": 0.1, "all methods": {"on_each_member's_sign": {"agree": 3, "disagree": 0, "too_close_to_tell": 1}, "on_each_pair's_order": {"agree": 6, "disagree": 0}}, "HSE06+rVV10 against r²SCAN+rVV10": {"on_each_member's_sign": {"agree": 4, "disagree": 0}, "on_each_pair's_order": {"agree": 6, "disagree": 0}, "mean_difference": -0.11, "mean_absolute_difference_as_percent_of_the_mean_size": 5.6, "mean_absolute_difference_in_changes_between_members_as_percent_of_their_mean_size": 11.3}, "rev-vdW-DF2 against r²SCAN+rVV10": {"on_each_member's_sign": {"agree": 4, "disagree": 0}, "on_each_pair's_order": {"agree": 6, "disagree": 0}, "mean_difference": -0.757, "mean_absolute_difference_as_percent_of_the_mean_size": 33.9, "mean_absolute_difference_in_changes_between_members_as_percent_of_their_mean_size": 21.4}, "RPBE against r²SCAN+rVV10": {"on_each_member's_sign": {"agree": 3, "disagree": 0, "too_close_to_tell": 1}, "on_each_pair's_order": {"agree": 6, "disagree": 0}, "mean_difference": -1.28, "mean_absolute_difference_as_percent_of_the_mean_size": 57.4, "mean_absolute_difference_in_changes_between_members_as_percent_of_their_mean_size": 25.6}}}]}